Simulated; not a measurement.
{"formula": "MgO", "space_group": "P6_3/mmc", "property": "Seebeck coefficient against doping and temperature", "of": {"carriers": "electrons"}, "method": {"name": "Boltzmann equation at a constant relaxation time, on HSE06's bands with spin–orbit coupling, as our own script fitted them to its levels and r²SCAN's", "program": "The DFT code and BoltzTraP2 26.3.1", "known_error": "In our only tests with gaps over 1 eV in r²SCAN, on three oxides and TiCoSb, whose gaps reach 2.2 eV, it fell short of all 14 measured coefficients, typically by a third. Our checks add no k-points between the lines that a note describes, so a value can occasionally be off by several times what they show, above all where many bands cross near an edge, as in a supercell."}, "notes": ["Each mass is that of one parabolic band with as many electrons and the same conductivity or Seebeck coefficient.", "The values without an axis are for grains of all orientations side by side.", "While one sign of carrier conducts, the coefficient depends on how the relaxation time changes with energy, and not on its length. The second set of values has scattering in proportion to the density of states, which in doped crystals missed measurements by more, nearly always falling short, and sometimes had the wrong sign.", "The highest power factor is sought among the dopings of 10¹⁷ to 10²¹ per cm³ that give the coefficient the carriers' own sign, and leave the Fermi level within 0.5 eV of the gap.", "Doping only moves the Fermi level in the static crystal's bands, which is crude at 10²¹ per cm³. Phonon drag and polarons are left out, and whether the crystal can be so doped or so heated isn't calculated.", "The remaining notes are on the crystal's structure and ground state.", "The gap in r²SCAN is typically 20 to 30% too narrow, by our tests."], "structure": {"cell": {"a": 2.965, "c": 29.46}, "sites": [["Mg", "2a", 0, 0, 0], ["Mg", "2b", 0, 0, 0.25], ["Mg", "4f", "1/3", "2/3", 0.0825], ["Mg", "4f", "1/3", "2/3", 0.6649], ["O", "4e", 0, 0, 0.1237], ["O", "4f", "1/3", "2/3", 0.2061], ["O", "4f", "1/3", "2/3", 0.5412]], "relaxed_in": "r²SCAN", "starting_structure": "a calculated one from the Alexandria database"}, "values": {"net_doping_per_cm3": [1e+18, 1e+19, 1e+20, 1e+21], "seebeck_coefficient_microvolt_per_K": {"300 K": [-379, -192, -61, null], "600 K": [-474, -279, -109, null], "900 K": [-524, -328, -144, null]}, "seebeck_coefficient_with_scattering_by_density_of_states_microvolt_per_K": {"300 K": [-330, -144, -39, null], "600 K": [-421, -228, -82, null], "900 K": [-479, -284, -118, null]}, "seebeck_coefficient_by_axis_microvolt_per_K": {"a": {"300 K": [-386, -199, -67, null], "600 K": [-482, -288, -116, null], "900 K": [-533, -336, -151, null]}, "c": {"300 K": [null, null, null, null], "600 K": [null, null, null, null], "900 K": [null, null, null, null]}}, "conductivity_over_relaxation_time_1e18_per_ohm_m_s": {"300 K": [0.065, 0.63, 5.4, null], "600 K": [0.059, 0.58, 5.2, null], "900 K": [0.055, 0.54, 5.0, null]}, "conductivity_over_relaxation_time_by_axis_1e18_per_ohm_m_s": {"a": {"300 K": [0.076, 0.75, 7.1, null], "600 K": [0.073, 0.73, 7.0, null], "900 K": [0.071, 0.71, 6.9, null]}, "c": {"300 K": [null, null, null, null], "600 K": [null, null, null, null], "900 K": [null, null, null, null]}}, "fermi_level_above_the_conduction_band_bottom_eV": {"300 K": [-0.05, 0.02, 0.17, null], "600 K": [-0.16, -0.03, 0.15, null], "900 K": [-0.29, -0.1, 0.13, null]}, "conductivity_mass_in_electron_masses": {"300 K": [0.44, 0.45, 0.52, null], "600 K": [0.48, 0.49, 0.54, null], "900 K": [0.52, 0.52, 0.56, null]}, "seebeck_mass_in_electron_masses": {"300 K": [0.41, 0.42, 0.45, null], "600 K": [0.43, 0.43, 0.43, null], "900 K": [0.42, 0.42, 0.41, null]}, "highest_power_factor_over_relaxation_time_1e10_W_per_m_K2_s": {"300 K": null, "600 K": 6.7, "900 K": 11}, "doping_at_that_power_factor_per_cm3": {"300 K": null, "600 K": 6e+19, "900 K": 8e+19}, "seebeck_coefficient_at_that_power_factor_microvolt_per_K": {"300 K": null, "600 K": -147, "900 K": -158}, "gap_of_these_bands_eV": 6.01}, "ground_state": {"method": "r²SCAN", "program": "dft", "energy_above_hull_meV_per_atom": 44, "magnetic_order": "none"}, "notes_on_the_results": {"notes": ["The bands are r²SCAN's, corrected by a fit to HSE06's own levels at 37 k-points. Near the edges the fit misses a point that is left out of it by about 2 meV, on average.", "The bands have a gap of 6.01 eV, against a gap of 5.16 eV in r²SCAN with spin–orbit coupling.", "The sums count the calculated bands' states within 1.2 eV of the band edges, with BoltzTraP2's limit on the Fermi function's argument (fd._FD_XMAX) set to 60. For the second set, our script finds the mean squared velocity at each energy in bins of 0.005 meV, on up to eight randomly shifted k-meshes.", "BoltzTraP2 interpolated the bands from 243 k-points that symmetry leaves distinct, and misses further points near the edges by about 4 meV. The crystal's lattice planes lie up to 29.5 Å apart, so each k-point near a band edge was put on a line of 16 across the zone, at right angles to those planes. As a check, the sums were repeated with lines of half as many, and with a Fourier series that is smoother from one line to the next, each time with other random shifts. That changes the given tables of Seebeck coefficients and conductivities by 5% or less, with a coefficient's size taken as at least 86 μV/K and at most 500. Any that it changes by over 5%, or doesn't give, is null, as is an axis's coefficient wherever its conductivity is. So is any mass or power factor that rests on one, or itself changes by over 10%, or whose best doping isn't settled.", "A Seebeck coefficient is also null where the Fermi level would lie over 0.5 eV beyond the gap, which wasn't calculated.", "The remaining notes are on the crystal's structure and ground state.", "The crystal lies 44 meV per atom above another structure of this formula, a measured one (COD 9006768) in space group Fm-3m."]}, "run_times": {"this_property": ["r²SCAN+SOC single point with band energies, 3 runs (24 atoms, 64 k-points): from 12 s (bands at 37 k-points) to 22 s (bands at 42 k-points) on 16 vCPUs, summing to 55 s.", "Gaussian-process model of a hybrid's correction to the bands, 3 runs: 1 to 2 s each on 4 vCPUs (AMD EPYC), summing to 4 s.", "HSE06+SOC single point with band energies, 5 runs (24 atoms, 36 k-points, bands at 6 k-points, light settings): 69 s to 2.0 min each on 32 vCPUs (Intel Xeon), summing to 8.1 min.", "r²SCAN+SOC single point with band energies, 3 runs (24 atoms, 64 k-points): from 37 s (bands at 63 k-points) to 50 s (bands at 64 k-points) on 16 vCPUs (Intel Xeon), summing to 2.1 min.", "BoltzTraP2, band interpolation and Boltzmann transport, 3 runs (24 atoms, 32 bands): from 74 s (135 irreducible k-points) to 3.1 min (243 irreducible k-points) on 4 vCPUs (AMD EPYC), summing to 7.1 min.", "Together these used 5.6 vCPU-hours."]}}